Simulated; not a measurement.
{"title": "Later ligand exchange, on hydroxylated bixbyite In₂O₃(111), with 3.4 bridging OH per nm²: first InMe₂(dmp) binds at O–H and loses Me as CH₄; and in this step the grafted group loses Me as CH₄ to another O–H", "sort": "later ligand exchange", "process": "Steps of this sort occur in a precursor's half-cycle of atomic layer deposition. These molecules and this surface are one of many combinations that were calculated for comparison, and need not be a working process.", "equation": "O–H* + O–InMe(dmp)* → (O)₂In(dmp)* + CH₄", "notation": "A star marks what is bound to the surface. The atoms before a grafted atom count the surface's hydrogens that its ligands have taken, and it may be bonded to more. Me is methyl and dmp is 3-dimethylaminopropyl.", "surface": "hydroxylated bixbyite In₂O₃(111), with 3.4 bridging OH per nm², carrying the product of O–H* + InMe₂(dmp) → O–InMe(dmp)* + CH₄. Its In atom is bonded to one O and one OH of the face's own", "molecules": ["InMe₂(dmp), (3-dimethylaminopropyl)dimethylindium (DADI)", "CH₄, methane"], "series": [{"series": "on several surfaces: first InMe₂(dmp) binds at X–H and loses Me as CH₄; and in this step the grafted group loses Me as CH₄ to another X–H", "what_changes": "the surface", "here": "hydroxylated bixbyite In₂O₃(111), with 3.4 bridging OH per nm²"}, {"series": "on hydroxylated bixbyite In₂O₃(111), with 3.4 bridging OH per nm²: first a precursor of In binds at O–H and loses Me as CH₄; and in this step the grafted group loses Me as CH₄ to another O–H", "what_changes": "the rest of the precursor", "here": "InMe₂(dmp)"}, {"series": "on hydroxylated bixbyite In₂O₃(111), with 3.4 bridging OH per nm²: InMe₂(dmp) loses one Me after another, the first as it arrives from the gas", "what_changes": "the number of ligands already lost", "here": 1}], "method": {"slab": "The slab was cut from the bulk crystal, with 3 trilayers, of which the lowest is held. Water was split on it, at places that were sought with the learned potential PET-MAD and ranked in r²SCAN+rVV10. Its back has the same ending, which is held too. The cell has r²SCAN+rVV10's own lattice constants. For this record DFT relaxed all but the 49 held atoms of the slab's 160 (In₄₉C₆H₂₆NO₇₈), in a periodic cell of 14.32 by 14.32 Å at 120° (1.78 nm²) that is 27.5 Å high.", "dft": "Plane-wave PAW DFT in our DFT code, with a cutoff of 540 eV (around which the plane waves fade out), the Γ point alone, Gaussian smearing of 0.01 eV and a dipole correction. Each gas is one molecule in a box, at the same cutoff. Structures were converged on r²SCAN+rVV10's own forces, to 0.03 eV/Å unless a doubt says otherwise, by our optimiser, in which a learned potential only chooses the next point. Each energy is then a single point with a search for lower electronic states, magnetic ones included. The values in HSE06-D3(BJ), rev-vdW-DF2, RPBE and ωB97M-V are such single points on r²SCAN+rVV10's structures, and not those methods' own minima or saddles. RPBE has no dispersion term, so can put a state that dispersion binds, as it does a large adsorbed molecule, far too high.", "search": "Paths were searched with the potential PET-MAD (PET-MAD-S 1.6, learned from r²SCAN without spin), with D3(BJ) added. From 8 choices of reacting atoms it relaxed 224 poses with the bonds half made, tried to climb from 32 of them to saddles, and drove the bonds from 20 other starts, and found 36 paths, repeats included. The choices were of these sorts: at an OH bonded to two In, with that group's own hydrogen; at an OH bonded to three In, with that group's own hydrogen; at an OH bonded to three In, with the proton of a neighbour, an OH bonded to three In; at an O atom bonded to three In, with the proton of a neighbour, an OH bonded to three In. A second learned potential made 181 further searches for saddles. 5 of the lowest paths were then tried in DFT. The record gives one that runs downhill from the gas if there is one, and otherwise the lowest, preferring those without side reactions. Each saddle has a negative curvature in DFT, and was followed down on both sides. A lower path, or another reaction altogether, may exist.", "zero_point_terms": "They are harmonic, from the vibrations of 19 atoms at and around the reacting bonds, with all the others held. Each is for r²SCAN+rVV10's own states, and needn't suit a method whose value is between others.", "warnings": "The optimiser's points go through the program's interface for dynamics, which can warn of a trajectory's energy whenever the search jumps to an unrelated structure. A real change of electronic state at a given structure shows against its single point, and is then listed as a doubt."}, "known_errors": ["This sort of step missed our check against measurements. Against 4 measured apparent activation energies, of silanes with silica's OH and of water with Al–CH₃, with zero-point terms added, r²SCAN+rVV10 was off by 0.27 eV on average (31% of their mean size), and too low in 2. On the same structures the error was 0.26 eV (30%) in HSE06-D3(BJ), 0.28 eV (33%) in rev-vdW-DF2, 0.48 eV (56%) in RPBE. Of 5 differences over 0.3 eV between those cases, r²SCAN+rVV10 had the right sign in 3, and was off by 0.45 eV (55%) on average. One reference was measured in supercritical CO₂, and one is our slope through two measured rates. No barrier of a metal precursor, or on a nitride, was checked. As a rough test of energies, one molecule's ligand exchanges in r²SCAN+rVV10 released this share of a whole cycle's measured heat, which includes the film's condensation: 72% for Al₂O₃.", "In 97 random steps of this kind, searched with one potential, a second search with twice the tries found a path more than 0.1 eV lower, or one with no barrier, in 16, where barriers averaged 0.9 eV. Three slower ones hadn't ended, and neither search can find a mechanism that wasn't among its routes.", "On our structures, mostly of non-metals, VASP's single points repeated 133 of r²SCAN+rVV10's barriers to 0.008 eV on average (1% of their mean size), and 159 reaction energies to 0.012 eV (1%). A finer k-mesh moved such values by under 0.01 eV on average (under 1%), and by 0.17 eV at most.", "Energies are electronic ones, extrapolated to no smearing, with no zero-point, thermal or entropy terms and no spin–orbit coupling. They hold for this slab and coverage, and the slab's size wasn't varied for this case."], "doubts": ["Some of these results are doubtful; see the notes after them."], "reacting_bonds": {"site_and_mechanism": "at an O atom bonded to three In, with the proton of a neighbour, an OH bonded to three In", "bonds_to_form": ["H133–C139", "In138–O124"], "bonds_to_break": ["O127–H133", "In138–C139"]}, "outcome": "Two saddles were found on the path.", "values": [{"quantity": "barrier", "definition": "The energy of saddle 2 less that of the surface before the step. It's the path's largest rise from a minimum to a later saddle. In RPBE, another of the path's saddles or minima gives a larger value, which is the one given.", "eV": {"r²SCAN+rVV10": 1.72, "HSE06-D3(BJ)": 1.95, "rev-vdW-DF2": 1.51, "RPBE": 1.52, "ωB97M-V": 1.94}, "agreement": "The slab's 4 methods with dispersion span 0.44 eV, or 26% of r²SCAN+rVV10's value.", "zero_point_term_to_add_eV": {"r²SCAN+rVV10": -0.05}}, {"quantity": "reverse barrier", "definition": "The energy of saddle 1 less that of intermediate 1. It's the largest such rise on the way back from the path's end.", "eV": {"r²SCAN+rVV10": 0.73, "HSE06-D3(BJ)": 0.73, "rev-vdW-DF2": 0.82, "RPBE": 1.09, "ωB97M-V": 0.84}, "agreement": "The slab's 4 methods with dispersion span 0.11 eV, or 15% of r²SCAN+rVV10's value.", "zero_point_term_to_add_eV": {"r²SCAN+rVV10": -0.09}}, {"quantity": "reaction energy", "definition": "The energy of the products apart less that of the surface before the step. It's negative where the step releases energy. The surface after was relaxed from this path's end, and may not be in its lowest form.", "eV": {"r²SCAN+rVV10": 1.63, "HSE06-D3(BJ)": 1.83, "rev-vdW-DF2": 1.39, "RPBE": 0.96, "ωB97M-V": 1.82}, "agreement": "The slab's 4 methods with dispersion agree on the sign, and span 0.44 eV, or 27% of r²SCAN+rVV10's value. RPBE, without dispersion, has the same sign as r²SCAN+rVV10.", "zero_point_term_to_add_eV": {"r²SCAN+rVV10": -0.09}}, {"quantity": "reaction energy to the lowest product found", "definition": "The same equation's energy, to the lowest product of a separate search over sites and conformers, which a learned potential proposed and DFT relaxed. No path to that product was calculated. This case's series take this value. Its route or site, before it relaxed: with the In set on three O of the face's, in a search over the places beside its anchor. In it O129 is bonded to In116, In108 and In138; O130 is bonded to H137, In115 and In109; In138 is bonded to O128, C143, O129, O125 and N146.", "eV": {"r²SCAN+rVV10": 0.49, "HSE06-D3(BJ)": 0.67, "rev-vdW-DF2": 0.21, "RPBE": -0.73, "ωB97M-V": 0.67}, "agreement": "The slab's 4 methods with dispersion agree on the sign, and span 0.46 eV, or 94% of r²SCAN+rVV10's value. RPBE, without dispersion, has the opposite sign to r²SCAN+rVV10."}, {"quantity": "reaction energy before anything leaves", "definition": "The energy of the path's end less that of the surface before the step.", "eV": {"r²SCAN+rVV10": 1.37, "HSE06-D3(BJ)": 1.56, "rev-vdW-DF2": 1.19, "RPBE": 1.06, "ωB97M-V": 1.56}, "agreement": "The slab's 4 methods with dispersion agree on the sign, and span 0.37 eV, or 27% of r²SCAN+rVV10's value. RPBE, without dispersion, has the same sign as r²SCAN+rVV10.", "zero_point_term_to_add_eV": {"r²SCAN+rVV10": -0.06}}, {"quantity": "desorption energy of what leaves", "definition": "The energy of the products apart less that of the path's end. It includes the surface's relaxation afterwards, and no barrier to it was searched for.", "eV": {"r²SCAN+rVV10": 0.26, "HSE06-D3(BJ)": 0.27, "rev-vdW-DF2": 0.19, "RPBE": -0.1, "ωB97M-V": 0.27}, "agreement": "The slab's 4 methods with dispersion agree on the sign, and span 0.08 eV, or 31% of r²SCAN+rVV10's value. RPBE, without dispersion, has the opposite sign to r²SCAN+rVV10.", "zero_point_term_to_add_eV": {"r²SCAN+rVV10": -0.03}}], "rate_constants": {"about": "log₁₀ of rates in s⁻¹ over one saddle at one site, by harmonic transition-state theory. Each takes its method's energies, and r²SCAN+rVV10's quantum vibrations of the atoms that the zero-point terms cover, with those under 50 cm⁻¹ raised to that. The spread is that of the methods with dispersion. It isn't the whole error, since tunnelling, other paths, anharmonic motion and the other atoms' entropy are left out. None is given where a barrier is too low for the theory, or from a molecule that the method binds by under 3kT. They haven't been checked against measurements, and aren't rates of growth or etching.", "tables": [{"of": "From the surface before the step over saddle 2. In RPBE another saddle or minimum gives a larger rise, so there the step is probably slower.", "rates": [{"celsius": 100, "log10_per_second": {"r²SCAN+rVV10": -9.3, "HSE06-D3(BJ)": -12.4, "rev-vdW-DF2": -6.5, "RPBE": -4.2, "ωB97M-V": -12.3}, "spread_in_decades": 5.9}, {"celsius": 200, "log10_per_second": {"r²SCAN+rVV10": -4.4, "HSE06-D3(BJ)": -6.9, "rev-vdW-DF2": -2.2, "RPBE": -0.4, "ωB97M-V": -6.8}, "spread_in_decades": 4.7}, {"celsius": 300, "log10_per_second": {"r²SCAN+rVV10": -1.3, "HSE06-D3(BJ)": -3.3, "rev-vdW-DF2": 0.6, "RPBE": 2.1, "ωB97M-V": -3.2}, "spread_in_decades": 3.9}, {"celsius": 400, "log10_per_second": {"r²SCAN+rVV10": 1.0, "HSE06-D3(BJ)": -0.8, "rev-vdW-DF2": 2.6, "RPBE": 3.8, "ωB97M-V": -0.7}, "spread_in_decades": 3.4}]}, {"of": "Backwards from intermediate 1 over saddle 1. The molecule can desorb instead, so this doesn't rank gases by how readily they react.", "rates": [{"celsius": 100, "log10_per_second": {"r²SCAN+rVV10": 2.3, "HSE06-D3(BJ)": 2.3, "rev-vdW-DF2": 1.1, "RPBE": -2.5, "ωB97M-V": 0.9}, "spread_in_decades": 1.4}, {"celsius": 200, "log10_per_second": {"r²SCAN+rVV10": 4.0, "HSE06-D3(BJ)": 4.0, "rev-vdW-DF2": 3.1, "RPBE": 0.3, "ωB97M-V": 2.9}, "spread_in_decades": 1.1}, {"celsius": 300, "log10_per_second": {"r²SCAN+rVV10": 5.1, "HSE06-D3(BJ)": 5.2, "rev-vdW-DF2": 4.4, "RPBE": 2.0, "ωB97M-V": 4.2}, "spread_in_decades": 1.0}, {"celsius": 400, "log10_per_second": {"r²SCAN+rVV10": 5.9, "HSE06-D3(BJ)": 6.0, "rev-vdW-DF2": 5.3, "RPBE": 3.3, "ωB97M-V": 5.2}, "spread_in_decades": 0.8}]}]}, "notes": ["Where two minima follow each other on the path, the saddle between them wasn't located. They can differ in conformation or in bonding."], "states": {"about": "All of these are r²SCAN+rVV10's, unless a key names another method. An atom's number is its place in the cell, and a bonded neighbour is any atom within about 1.3 times the sum of the covalent radii, which at a saddle can be a mere contact. Energies count from the surface before the step, with any arriving gas far away. An imaginary wavenumber is from DFT's curvature along a direction that the optimiser's model gave, so its size is a lower limit. Stiff vibrations are the harmonic ones above 1300 cm⁻¹, of the atoms around the reacting bonds alone. A slab's gap and edges are those of the whole thin slab at its k-points, surface states and underside included, so they aren't the material's own. Where a molecule has no bound empty level, its LUMO is a state of its box. The dipole is the whole cell's, and is positive where its positive end is on top.", "in_order": [{"state": "the surface before the step", "is": "a minimum", "energy_eV": 0.0, "lengths_Å": {"H133–C139": 2.38, "In138–O124": 4.29, "O127–H133": 0.96, "In138–C139": 2.17}, "bonded_neighbours_Å": {"O124": "In107 2.09, In114 2.10, In115 2.23", "O127": "H133 0.96, In117 2.28, In108 2.32, In107 2.40", "H133": "O127 0.96", "In138": "O128 2.13, O130 2.19, C143 2.16, C139 2.17", "C139": "H142 1.09, H141 1.09, H140 1.09, In138 2.17"}, "bader_charges_e": {"O124": -1.27, "O127": -1.27, "H133": 0.58, "In138": 1.45, "C139": -0.37}, "gap_eV": {"r²SCAN+rVV10": 1.78, "HSE06-D3(BJ)": 2.61}, "band_edges_from_the_vacuum_eV": {"r²SCAN+rVV10": {"highest_filled": -5.72, "lowest_empty": -3.94}, "HSE06-D3(BJ)": {"highest_filled": -6.26, "lowest_empty": -3.65}}, "dipole_e_Å": 0.04}, {"state": "the path's start", "is": "a minimum", "energy_eV": 0.0, "lengths_Å": {"H133–C139": 2.37, "In138–O124": 4.28, "O127–H133": 0.96, "In138–C139": 2.17}}, {"state": "saddle 1", "is": "a saddle", "energy_eV": 1.61, "lengths_Å": {"H133–C139": 1.28, "In138–O124": 4.07, "O127–H133": 1.44, "In138–C139": 2.42}, "angles_deg": {"O127–H133–C139": 163, "In138–C139–H133": 80, "C139–In138–O124": 82}, "imaginary_wavenumber_per_cm": 943, "bonded_neighbours_Å": {"O124": "In114 2.10, In107 2.11, In115 2.24", "O127": "In108 2.21, In117 2.26, In107 2.29", "H133": "C139 1.28", "In138": "O128 2.04, O130 2.10, C143 2.17, C139 2.42", "C139": "H141 1.09, H140 1.10, H142 1.10, H133 1.28, In138 2.42"}, "bader_charges_e": {"O124": -1.28, "O127": -1.26, "H133": 0.38, "In138": 1.54, "C139": -0.42}, "gap_eV": {"r²SCAN+rVV10": 1.79, "HSE06-D3(BJ)": 2.75}, "dipole_e_Å": 0.42}, {"state": "intermediate 1", "is": "a minimum", "energy_eV": 0.88, "lengths_Å": {"H133–C139": 1.09, "In138–O124": 4.89, "O127–H133": 2.52, "In138–C139": 3.91}, "bonded_neighbours_Å": {"O124": "In114 2.11, In107 2.16, In115 2.17", "O127": "In108 2.13, In117 2.17, In107 2.19", "H133": "C139 1.09", "In138": "O128 2.07, O130 2.18, O119 2.24, C143 2.16", "C139": "H140 1.09, H142 1.09, H133 1.09, H141 1.09"}, "bader_charges_e": {"O124": -1.26, "O127": -1.25, "H133": 0.05, "In138": 1.55, "C139": -0.01}, "gap_eV": {"r²SCAN+rVV10": 1.68, "HSE06-D3(BJ)": 2.65}, "dipole_e_Å": 0.11, "other_bonds_since_the_reactants": "O119–In138 formed, and In104–N146 and In110–O119 parted"}, {"state": "intermediate 2", "is": "a minimum", "energy_eV": 1.07, "lengths_Å": {"H133–C139": 1.1, "In138–O124": 4.13, "O127–H133": 2.24, "In138–C139": 2.93}}, {"state": "saddle 2", "is": "a saddle", "energy_eV": 1.72, "lengths_Å": {"H133–C139": 1.1, "In138–O124": 2.73, "O127–H133": 2.37, "In138–C139": 2.99}, "angles_deg": {"O127–H133–C139": 149, "In138–C139–H133": 58, "C139–In138–O124": 69}, "imaginary_wavenumber_per_cm": 60, "bonded_neighbours_Å": {"O124": "In114 2.19, In107 2.20, In115 2.25", "O127": "In108 2.15, In117 2.17, In107 2.19", "H133": "C139 1.10", "In138": "O128 2.05, O130 2.14, C143 2.19", "C139": "H142 1.09, H141 1.09, H140 1.10, H133 1.10"}, "bader_charges_e": {"O124": -1.27, "O127": -1.27, "H133": 0.03, "In138": 1.54, "C139": -0.05}, "gap_eV": {"r²SCAN+rVV10": 1.67, "HSE06-D3(BJ)": 2.63}, "dipole_e_Å": 0.37, "other_bonds_since_the_reactants": "In105–O128 parted"}, {"state": "the path's end", "is": "a minimum", "energy_eV": 1.37, "lengths_Å": {"H133–C139": 1.09, "In138–O124": 2.1, "O127–H133": 2.44, "In138–C139": 3.25}, "bonded_neighbours_Å": {"O124": "In138 2.10, In114 2.19, In107 2.30, In115 2.47", "O127": "In108 2.13, In117 2.15, In107 2.17", "H133": "C139 1.09", "In138": "O124 2.10, O128 2.15, O130 2.34, C143 2.17", "C139": "H141 1.09, H142 1.09, H133 1.09, H140 1.09"}, "bader_charges_e": {"O124": -1.26, "O127": -1.25, "H133": 0.04, "In138": 1.56, "C139": -0.04}, "gap_eV": {"r²SCAN+rVV10": 1.67, "HSE06-D3(BJ)": 2.63}, "dipole_e_Å": 0.21, "other_bonds_since_the_reactants": "In109–O130 formed, and In105–O128 and In115–O130 parted"}, {"state": "the surface after the step", "is": "a minimum", "lengths_Å": {"In138–O124": 2.1}, "stiff_vibrations_per_cm": [1447, 3056, 3124, 3764], "bonded_neighbours_Å": {"O124": "In138 2.10, In114 2.20, In107 2.31, In115 2.49", "O127": "In108 2.13, In117 2.16, In107 2.16", "In138": "O124 2.10, O128 2.15, O130 2.32, C143 2.17"}, "bader_charges_e": {"O124": -1.26, "O127": -1.26, "In138": 1.54}, "gap_eV": {"r²SCAN+rVV10": 1.66, "HSE06-D3(BJ)": 2.62}, "band_edges_from_the_vacuum_eV": {"r²SCAN+rVV10": {"highest_filled": -5.44, "lowest_empty": -3.77}, "HSE06-D3(BJ)": {"highest_filled": -6.12, "lowest_empty": -3.5}}, "dipole_e_Å": 0.22, "other_bonds_since_the_reactants": "In109–O130 formed, and In105–O128 and In115–O130 parted"}, {"state": "the leaving gas", "is": "a molecule of CH₄", "lengths_Å": {"H133–C139": 1.09}, "bonded_neighbours_Å": {"H133": "C139 1.09", "C139": "H133 1.09, H142 1.09, H140 1.09, H141 1.09"}, "bader_charges_e": {"H133": -0.01, "C139": 0.02}, "homo_lumo_gap_eV": {"r²SCAN+rVV10": 9.74, "HSE06-D3(BJ)": 10.18}}]}, "structures": {"about": "Positions in Å of the reacting groups and the atoms that hold them, with the vacuum along +z. The slab is periodic in its plane, so two bonded atoms may be printed a cell apart. The minima and saddles are r²SCAN+rVV10's.", "the path's start": "In107 12.66 3.09 14.08; In108 14.33 -0.04 14.20; In114 8.94 2.96 14.48; In115 11.00 0.19 14.45; In117 16.20 2.94 14.46; O124 10.90 2.37 14.94; O127 14.35 1.97 15.36; O128 12.79 -1.02 15.30; O130 10.63 0.19 16.61; H133 14.24 1.95 16.31; In138 12.42 -0.80 17.38; C139 13.67 0.73 18.28; H140 13.25 1.72 18.07; H141 14.70 0.69 17.91; H142 13.71 0.61 19.36; C143 11.58 -2.73 17.88", "saddle 1": "In107 12.74 3.06 14.13; In108 14.34 0.03 14.17; In114 8.92 2.98 14.46; In115 10.98 0.22 14.36; In117 16.14 2.90 14.52; O124 10.89 2.40 14.89; O127 14.29 1.90 15.34; O128 12.78 -0.99 15.26; O130 10.72 0.44 16.59; H133 13.96 1.42 16.66; In138 12.47 -0.53 17.22; C139 13.92 1.27 17.93; H140 14.42 2.24 17.98; H141 14.61 0.57 18.41; H142 13.05 1.43 18.57; C143 11.74 -2.37 18.12", "saddle 2": "In107 12.78 3.03 14.16; In108 14.28 0.09 14.33; In114 9.01 2.95 14.45; In115 10.94 0.18 14.15; In117 16.14 2.90 14.53; O124 10.97 2.21 15.11; O127 14.33 2.01 15.31; O128 12.54 -0.59 15.48; O130 9.65 0.03 16.16; H133 13.11 2.43 17.29; In138 11.58 0.36 17.01; C139 12.45 3.09 17.87; H140 11.49 2.64 18.15; H141 12.23 3.95 17.23; H142 12.96 3.38 18.79; C143 11.37 -0.94 18.77", "the path's end": "In107 12.81 3.04 14.17; In108 14.26 0.09 14.43; In114 8.97 2.92 14.47; In115 11.07 0.11 13.87; In117 16.15 2.88 14.53; O124 10.92 2.21 15.17; O127 14.34 2.02 15.32; O128 12.31 -0.41 15.50; O130 8.73 0.35 16.12; H133 13.20 2.62 17.40; In138 10.96 0.77 16.70; C139 12.56 3.31 17.95; H140 11.83 2.77 18.57; H141 12.04 3.96 17.25; H142 13.18 3.90 18.62; C143 10.84 -0.45 18.50"}, "notes_on_the_results": {"doubts": ["Another proposed path, which might be lower, came to nothing in DFT. The path has a hump, at which no saddle was found.", "The step draws O128 and O124, which are to hold In138, from 3.9 to 3.0 Å apart. Its energies include any strain of that, and may be far lower at a closer pair."]}, "run_times": ["search for the lowest product with the learned potential PET-MAD and D3(BJ), 2 runs (160 to 165 atoms): 1,177 to 1,225 s each on 16 vCPUs (AMD EPYC).", "first guesses at the step's saddles with the learned potential PET-MAD and D3(BJ), 2 runs (160 to 165 atoms): 1,052 to 1,082 s each on 16 vCPUs (AMD EPYC).", "relaxations with a learned potential, and not DFT, 2 runs (155 to 160 atoms): 24 to 51 s each on one shared H100.", "checks of the proposed structures with the learned potential PET-MAD and D3(BJ), 3 runs (160 to 165 atoms): 57 to 497 s each on 8 vCPUs (AMD EPYC).", "r²SCAN+rVV10 relaxation in our DFT code, with the learned potential PET-MAD choosing the steps, 12 runs (138 to 160 atoms): 67 to 308 s each on 16 vCPUs (AMD EPYC, Intel Xeon).", "r²SCAN+rVV10 single point in our DFT code, with a search for lower electronic states, 18 runs (138 to 160 atoms): 74 to 355 s each on 16 vCPUs (AMD EPYC, AMD EPYC 9755, Intel Xeon).", "r²SCAN+rVV10 relaxation of a molecule in our DFT code, with the learned potential PET-MAD choosing the steps, 3 runs (5 to 27 atoms): 19 to 97 s each on 8 vCPUs (AMD EPYC, Intel Xeon).", "r²SCAN+rVV10 single point of a molecule in our DFT code, with a search for lower electronic states, 3 runs (5 to 27 atoms): 16 to 103 s each on 8 vCPUs (AMD EPYC, AMD EPYC 9755, Intel Xeon).", "relaxations with the learned potential PET-MAD and D3(BJ), 2 runs (155 to 160 atoms): 209 to 274 s each on 16 vCPUs (AMD EPYC).", "search for the step's paths with the learned potential PET-MAD and D3(BJ) (160 atoms): 9,810 s on 16 vCPUs (AMD EPYC).", "searches for saddles and their ends with a learned potential, and not DFT, 3 runs (160 atoms): 47 to 377 s each on one shared H100.", "turning groups about their bonds, with no energies: 3 s on 4 vCPUs (AMD EPYC).", "r²SCAN+rVV10 search for saddles and their ends in our DFT code, with the learned potential PET-MAD choosing the steps (160 atoms): 8,284 s on 16 vCPUs (Intel Xeon).", "rev-vdW-DF2 single point in our DFT code, with a search for lower electronic states, 3 runs (155 to 160 atoms): 63 to 151 s each on 16 vCPUs (AMD EPYC, AMD EPYC 9755).", "RPBE single point in our DFT code, with a search for lower electronic states, 3 runs (155 to 160 atoms): 48 to 121 s each on 16 vCPUs (AMD EPYC, Intel Xeon).", "HSE06-D3(BJ) single point in our DFT code, with a search for lower electronic states, 3 runs (155 to 160 atoms): 20 to 25 s each on one H100.", "ωB97M-V single point in our DFT code, with a search for lower electronic states, 3 runs (155 to 160 atoms): 39 to 46 s each on one H100.", "rev-vdW-DF2 single point of a molecule in our DFT code, with a search for lower electronic states (5 atoms): 18 s on 8 vCPUs (AMD EPYC).", "RPBE single point of a molecule in our DFT code, with a search for lower electronic states (5 atoms): 10 s on 8 vCPUs (AMD EPYC).", "HSE06-D3(BJ) single point of a molecule in our DFT code, with a search for lower electronic states (5 atoms): 17 s on 8 vCPUs (AMD EPYC).", "ωB97M-V single point of a molecule in our DFT code, with a search for lower electronic states (5 atoms): 52 s on 8 vCPUs (AMD EPYC).", "rev-vdW-DF2 single points on 4 structures in our DFT code, with a search for lower electronic states (160 atoms): 254 s on 16 vCPUs (AMD EPYC).", "RPBE single points on 4 structures in our DFT code, with a search for lower electronic states (160 atoms): 274 s on 16 vCPUs (Intel Xeon).", "HSE06-D3(BJ) single points on 4 structures in our DFT code, with a search for lower electronic states (160 atoms): 74 s on one H100.", "ωB97M-V single points on 4 structures in our DFT code, with a search for lower electronic states (160 atoms): 155 s on one H100.", "r²SCAN+rVV10 force constants by finite differences in our DFT code, 6 runs (155 to 160 atoms): 913 to 4,013 s each on 16 vCPUs (AMD EPYC, Intel Xeon, Intel Xeon 6975P-C).", "r²SCAN+rVV10 force constants by finite differences in our DFT code (5 atoms): 98 s on 8 vCPUs (AMD EPYC)."]}